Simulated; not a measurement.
{"formula": "Ba3AgUS6", "space_group": "R-3c", "property": "dielectric response", "method": {"name": "r²SCAN+rVV10 finite displacements for the vibrations and the Born charges, by forces and Berry phases, and PBEsol+U (U = 4 eV on uranium) perturbation theory for the electronic permittivity, at 0 K, in its magnetic order and averaged over that order's domains", "program": "dft", "known_error": "In our tests on magnetic insulators, nearly all with a U, PBEsol's electronic permittivity on its own structures was typically 17% above the measured one (17 crystals, whose mean errors ran from 5 to 40%), and in CrN, where it stood in as it does here, both permittivities were about 35% above those of one measured film."}, "notes": ["The indices and the reflectance, at normal incidence, hold well below the gap and above the vibrations, and the polarisability is by Clausius and Mossotti's relation. A single permittivity is a mean over directions, and the single index and the reflectance follow from the mean electronic permittivity. The principal indices are listed lowest first, and the birefringence is their spread.", "Tensors have x along a and y in the plane of a and b, and a Born tensor is that of the atom at its site's listed position, with a row for each direction of the field.", "The listed frequencies are harmonic, at Γ and transverse, with each degenerate set given once. Stability away from Γ wasn't calculated.", "The values leave out spin–orbit coupling.", "The remaining notes are on the crystal's structure and ground state.", "A partly filled 5f shell has several states in r²SCAN, and a calculation can end in one that is up to 0.1 eV per atom above the lowest, with another gap and another ranking of the magnetic orders.", "The ground state's moments on uranium are the spins alone, without the orbital moments that spin–orbit coupling brings. The real moments on uranium, and their order, may be quite different, or they may vanish.", "r²SCAN puts the filled 5f levels of uranium too high and the empty ones too low, so the real gap may be much wider than r²SCAN's.", "With spin–orbit coupling a gap in r²SCAN+rVV10 is usually too narrow, so it needn't be nearer the real one than the gap without.", "r²SCAN+rVV10 can choose the wrong magnetic order, or give one to a crystal that really has none."], "caution": "Some of these results are doubtful; see the notes after them.", "structure": {"cell": {"a": 12.209, "c": 13.889}, "sites": [["Ag", "6a", 0, 0, 0.25], ["Ba", "18e", 0.374, 0, 0.25], ["U", "6b", 0, 0, 0], ["S", "36f", 0.0263, 0.1848, 0.3895]], "relaxed_in": "r²SCAN+rVV10", "starting_structure": "a calculated one from the Materials Project"}, "values": {"static_permittivity": 15.3, "electronic_permittivity": 6.4, "ionic_permittivity": 8.95, "refractive_index": 2.53, "principal_refractive_indices": [2.491, 2.491, 2.604], "birefringence": 0.113, "reflectance_below_the_gap": 0.188, "electronic_polarisability_Å3_per_formula_unit": 45.9, "static_permittivity_tensor": [[16.5, 0, 0], [0, 16.5, 0], [0, 0, 13.0]], "electronic_permittivity_tensor": [[6.21, 0, 0], [0, 6.21, 0], [0, 0, 6.78]], "born_charges_e": [{"site": "Ag", "mean": 1.17, "tensor": [[0.91, 0, 0], [0, 0.91, 0], [0, 0, 1.7]]}, {"site": "Ba", "mean": 2.74, "tensor": [[2.74, 0, 0], [0, 3.13, 0.55], [0, 0.44, 2.36]]}, {"site": "U", "mean": 4.53, "tensor": [[4.25, 0.17, 0], [-0.17, 4.25, 0], [0, 0, 5.08]]}, {"site": "S", "mean": -2.32, "tensor": [[-1.9, 0.64, -0.34], [0.45, -2.75, 0.69], [-0.48, 1.09, -2.31]]}], "infrared_active_frequencies_cm-1": [18, 65, 69, 72, 77, 103, 112, 124, 139, 144, 154, 173, 178, 185, 278, 278, 299], "permittivity_that_each_adds": [1.79, 0.0, 0.0, 0.09, 0.3, 0.68, 0.41, 1.6, 0.0, 0.0, 0.99, 0.29, 0.54, 0.63, 0.71, 0.27, 0.62], "other_optical_frequencies_cm-1": [17, 65, 69, 73, 73, 73, 83, 102, 110, 113, 114, 117, 127, 131, 150, 183, 193, 193, 215, 219, 282, 299, 303, 351, 355], "highest_polar_longitudinal_frequency_cm-1": 332}, "ground_state": {"method": "r²SCAN+rVV10", "program": "dft", "energy_above_hull_meV_per_atom": 0, "magnetic_order": "antiferromagnetic"}, "notes_on_the_results": {"notes": ["Perturbation theory here doesn't take r²SCAN with spin, so the electronic permittivity is PBEsol+U's, on the same structure. HSE06 gave no electronic permittivity. One of its runs stopped before its end. So PBEsol stood in for HSE06, with a U of 4 eV on uranium. In our tests PBEsol+U's value was 8 to 34% above HSE06's in seven magnets, and 81% in one with a narrow gap, so it doesn't compare well with another crystal's in HSE06.", "Of the 8.95 that the ions add to the mean permittivity, 1.79 comes from the vibration at 18 cm⁻¹ (kinetic energy 88% Ag), 1.60 from that at 124 cm⁻¹ (67% Ba, 17% S and 16% U) and 0.99 from that at 154 cm⁻¹ (75% S and 20% U). The polar vibrations' mean frequency, weighted by what each adds and taken over inverse squares, is 40 cm⁻¹.", "The lowest optical vibration's kinetic energy is 99% Ag, and the highest one's 100% S.", "The lowest frequency is too near zero to tell whether the crystal would distort, since for such a vibration a real one under 20 cm⁻¹ can't be told from an imaginary one.", "With so narrow a gap the electronic permittivity can be far off.", "The structure's symmetry forbids piezoelectricity.", "For comparison, the crystal was relaxed again and calculated wholly in PBEsol, with a U of 4 eV on uranium, without dispersion forces. Its volume there is 2.8% smaller. Its gap on the k-mesh is then 1.32 eV. That gives a mean electronic permittivity of 6.57 and no firm static one, with the lowest vibration at 6i cm⁻¹. That relaxation, and any run in PBEsol with phonons or Berry phases, count in this record's times, but not in its values.", "The remaining notes are on the crystal's structure and ground state.", "The ground state's band edges weren't searched for again with spin–orbit coupling, so its gap with that may be too wide."]}, "run_times": {"this_property": ["r²SCAN+rVV10 finite-difference Γ-point phonons with their ground state, 2 runs (44 atoms, spin-polarised): 6.2 h (24 k-points) and 7.8 h (72 k-points) on 16 vCPUs.", "r²SCAN+rVV10 single point with Berry-phase polarisation, 34 runs (44 atoms, 60 k-points, spin-polarised): 15 to 53 min each on 16 vCPUs, summing to 19 h.", "HSE06 single point (44 atoms, 12 k-points, spin-polarised): 2.4 h on 16 vCPUs (Intel Xeon).", "HSE06 DFPT permittivity and Born charges with their ground state, unfinished (44 atoms, 12 k-points, spin-polarised): 13 h on 32 vCPUs (Intel Xeon).", "PBEsol+U single point, 4 runs (44 atoms, spin-polarised): from 44 s (12 k-points) to 3.6 min (45 k-points) on 16 vCPUs, summing to 7.2 min.", "PBEsol+U search for the lowest filling of the orbitals (44 atoms, 4 k-points, spin-polarised, light settings): 70 s on 4 vCPUs (AMD EPYC).", "PBEsol+U single point with band energies, 6 runs (44 atoms, 45 k-points, spin-polarised): from 88 s (bands at 29 k-points) to 5.1 min (bands at 63 k-points) on 16 vCPUs, summing to 19 min.", "PBEsol+U DFPT permittivity and Born charges with their ground state (44 atoms, 24 k-points, 32-point k-mesh for the field's response in a reduced basis, spin-polarised): 26 min on 32 vCPUs (Intel Xeon).", "PBEsol+U relaxation (44 atoms, 12 k-points, spin-polarised, 6 steps): 3.0 min on 16 vCPUs (AMD EPYC).", "PBEsol+U DFPT Γ-point phonons, permittivity and Born charges with their ground state (44 atoms, 24 k-points, 144-point k-mesh for the field's response in a reduced basis, spin-polarised): 5.7 h on 32 vCPUs (Intel Xeon).", "Together these used 1165 vCPU-hours."]}}